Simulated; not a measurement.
{"formula": "CsErCdTe3", "space_group": "Cmcm", "property": "relaxed structure and formation energy", "method": {"name": "r²SCAN+rVV10", "program": "our DFT code", "known_error": "On compounds with a large volume per atom in our tests, it missed measured formation enthalpies by 0.06 eV per atom and volumes by 1.7% on average. Its competing phases and elements may have used any of our builds. Put on one zero, their energies agreed within 0.13 meV per atom in nine of ten, but about one magnetic run in fifty ended in another state."}, "notes": ["A learned potential took the relaxation's first steps, and DFT finished it. No distortion of lower symmetry was looked for, except any that an order of spins or orbitals brings, so the crystal may be unstable against one.", "The values with spin–orbit coupling rest on a further run, with no atom moved. All the others leave it out. In our tests on six compounds, our DFT code and VASP differed by 0.01 eV per atom on average in the coupling's effect on the formation energy.", "The hull is built from a list of measured and predicted phases of these elements, in the same method. Most of those were relaxed by a learned potential and then loosely by DFT, which in a few left the potential's cell as it was.", "A label such as Te1 counts that element's sites, in the structure's order.", "The formation energy is relative to bcc Cs, hcp Er (taken without spin, though weak 5d moments would lower that metal by about 20 meV per atom in r²SCAN with 4f frozen), hcp Cd and trigonal Te.", "Our list of phases has no other structure of this formula, so none was compared.", "Er is calculated as trivalent, with its 4f electrons held in the core, so their moment and levels are left out. Its PAW file is pslibrary's, regenerated with an added f projector that was set by agreement with VASP.", "Holding 4f in the core leaves false steps in formation energy from one lanthanide to the next. The energy above the hull mostly cancels these steps. A frozen 4f shell overstates the lanthanides' contraction. In our r²SCAN tests against measured cells, insulators' volumes were typically 2% too large with Pr or Nd and 1 to 2% too small with Dy to Tm, against 0.5% too large with Y, La or Lu.", "The gap in r²SCAN+rVV10 is typically 20 to 30% too narrow, by our tests.", "With spin–orbit coupling a gap in r²SCAN+rVV10 is usually too narrow, so it needn't be nearer the real one than the gap without.", "Its values with spin–orbit coupling are our DFT code's without it, plus the changes that VASP finds in r²SCAN, since our DFT code can't add it with our PAW files that hold 4f electrons in the core."], "values": {"formation_energy_eV_per_atom": -1.287, "energy_above_hull_meV_per_atom": 0, "band_gap_eV": 1.84, "gap_is_direct": false, "least_direct_gap_eV": 1.89, "density_g_per_cm3": 6.04, "volume_Å3_per_atom": 36.44, "magnetic_order_without_4f_moments": "none", "formation_energy_with_spin_orbit_eV_per_atom": -1.275, "band_gap_with_spin_orbit_eV": 1.58, "least_direct_gap_with_spin_orbit_eV": 1.64, "dimensions_of_bonding": 3, "is_polar": false, "nearest_neighbours_Å": {"Cd–Te": 2.78, "Er–Te": 3.09, "Cs–Te": 3.82}, "neighbours": {"Cs": "8 Te (2 at 3.82, 4 at 3.92 and 2 at 4.02 Å)", "Er": "6 Te (4 at 3.09 and 2 at 3.12 Å) [ErTe₆ octahedron, angles 86 to 94°]", "Cd": "4 Te (2 at 2.78 and 2 at 2.85 Å) [CdTe₄ tetrahedron, angles 103 to 121°]", "Te1": "2 Cd at 2.85 Å, 2 Er at 3.12 Å and 2 Cs at 3.82 Å", "Te2": "1 Cd at 2.78 Å, 2 Er at 3.09 Å and 3 Cs (2 at 3.92 and 1 at 4.02 Å)"}, "shortest_distances_of_other_pairs_Å": {"Er–Cd": 3.75}, "lowest_mixture_of_other_formulas": [{"formula": "Cs2Cd3Te4", "space_group": "Ibam", "share_of_atoms": 0.5, "formation_energy_eV_per_atom": -0.872, "structure_is_from": "the Materials Project"}, {"formula": "CsEr3Te5", "space_group": "Pnma", "share_of_atoms": 0.5, "formation_energy_eV_per_atom": -1.662, "structure_is_by_analogy": true}], "energy_above_that_mixture_meV_per_atom": -20}, "measured": ["Measured at an unlisted temperature: a = 4.463 Å, b = 16.812 Å and c = 11.706 Å (Liu et al., Inorganic Chemistry, 2008; COD 4304171). The relaxed volume is 0.4% smaller. In the measured cell, the relaxed fractional coordinates put every atom within 0.02 Å of its measured place.", "Measured: density 6.016 g/cm³ (orthorhombic, X-ray density).", "Measured: density 6.016 g/cm³ (orthorhombic, calculated from X-ray cell).", "Measured: volume 36.59 Å³/atom (293 K, diffraction)."], "structure": {"cell": {"a": 4.465, "b": 16.732, "c": 11.707}, "sites": [["Cs", "4c", 0, 0.2511, 0.25], ["Er", "4a", 0, 0, 0], ["Cd", "4c", 0, 0.5416, 0.25], ["Te", "4c", 0, 0.9362, 0.25], ["Te", "8f", 0, 0.3762, 0.5435]], "relaxed_in": "r²SCAN+rVV10", "before_relaxation": {"source": "a measured one from the Crystallography Open Database", "space_group": "Cmcm", "cell": {"a": 4.463, "b": 16.812, "c": 11.706}, "sites": [["Cs", "4c", 0, 0.252, 0.25], ["Er", "4a", 0, 0, 0], ["Cd", "4c", 0, 0.5409, 0.25], ["Te", "4c", 0, 0.9363, 0.25], ["Te", "8f", 0, 0.377, 0.5446]]}}, "notes_on_the_results": {"notes": ["Through its 6 Te, Er shares edges with 2 Er and 4 Cd, and corners with 2 Er (Er–Te–Er 140°). Through its 4 Te, Cd shares edges with 4 Er, and corners with 2 Cd (Cd–Te–Cd 103°). That count leaves out Cs.", "The relaxed crystal is itself among the listed phases, one from the Materials Project, and the Materials Project or the COD lists a sample in its space group.", "No moments survive from a start with parallel spins.", "The band gap is indirect, from Γ to the zone-boundary point k = (0, 1, 0). The least direct gap lies at Γ. Here k is in the reciprocal axes of the conventional cell.", "In VASP's r²SCAN, the gap with spin–orbit coupling is 1.62 eV, against 1.87 eV without it. Its band edges weren't searched for again with spin–orbit coupling, so its gap with that may be too wide."]}, "run_times": {"relaxation_and_ground_state": ["Our DFT code, r²SCAN+rVV10 single point (12 atoms, 24 k-points, spin-polarised): 20 s on 4 vCPUs (AMD EPYC).", "Our DFT code, r²SCAN+rVV10 relaxation, 2 runs (12 atoms): 15 s (120 k-points, 2 steps) and 20 s (24 k-points, 7 steps) on 16 vCPUs.", "Our DFT code, r²SCAN+rVV10 single point with band energies (12 atoms, 24 k-points, bands at 48 k-points): 17 s on 16 vCPUs (AMD EPYC).", "Our DFT code, r²SCAN+rVV10 single point with band energies (12 atoms, 24 k-points, bands at 8 k-points): 14 s on 4 vCPUs (AMD EPYC)."]}}